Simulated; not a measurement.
{"formula": "BaSnSi3O9", "space_group": "P-6c2", "property": "point defect", "of": {"defect": "O vacancy", "site": ["O", "6k", 0.4173, 0.2774, 0.25]}, "method": {"name": "DD-RSH-CAM supercell at one k-point, with the atoms held where r²SCAN left them after a search in PBEsol, and corrected for its size", "program": "VASP 6.6.1, with our DFT code for the band gap and the permittivities, and pydefect 0.10.1 for the correction", "known_error": "Seven anion vacancies' levels were 0.2 eV from measured ones on average."}, "notes": ["Charges from +2 to 0 were calculated, in a supercell of 84 atoms whose images lie 9.9 Å apart. There, at one mean-value k-point, away from Γ, VASP relaxed nine defect structures with PBEsol, and then, with r²SCAN, the best at each charge that the defect held. A relaxation stops, often at its first step in the second functional, once it is predicted to gain under 4 meV more in the first or 8 meV in the second, and that gain is counted. One that runs out of steps may have up to 50 meV left. The size correction (after Kumagai and Oba) uses a static permittivity of 7.2 to 8.1 by axis. Of two sites it is on the one that is lowest at a charge of +2, by 0.43 eV in PBEsol. Its other charges were started only there, and on another site its levels may differ.", "VASP then ran DD-RSH-CAM on three of the defect's structures and on the perfect cell, with the atoms held. Those are the states that were stable in r²SCAN or might become so, and the hybrid hasn't tested any other charge. The valence-band top is the perfect cell's highest level, moved by r²SCAN's step from its k-point to the true top, and the gap of 8.3 eV is DD-RSH-CAM's by our DFT code. These values leave out spin–orbit coupling, which hardly changes the ground state's gap. DD-RSH-CAM's share of exact exchange falls from 100% at short range to 36% at long range, which is the inverse of the crystal's electronic permittivity, and is half way between at 0.3 Å.", "Only the nearest neighbours are listed, so longer bonds may be left out.", "In our tests on nine oxides of Zn, Cd or main-group metals, DD-RSH-CAM's gap was always wider than the measured one, by 0.7 eV on average. So this gap may be too wide, and levels may lie nearer one edge or both than is given.", "The remaining notes are on the crystal's structure and ground state.", "The gap in r²SCAN is typically 20 to 30% too narrow, by our tests."], "caution": "Some of these results are doubtful; see the notes after them.", "values": {"host_band_gap_eV": 8.32, "stable_charges": [2, 0], "further_charges_may_be_stable": true, "transition_levels": [{"charges": "+2/0", "above_valence_band_eV": 4.53, "below_conduction_band_eV": 3.79}]}, "structure": {"cell": {"a": 6.753, "c": 9.888}, "sites": [["Ba", "2a", 0, 0, 0], ["Sn", "2c", "1/3", "2/3", 0], ["Si", "6k", 0.4479, 0.0503, 0.25], ["O", "6k", 0.4173, 0.2774, 0.25], ["O", "12l", 0.0873, 0.41, 0.1144]], "relaxed_in": "r²SCAN", "starting_structure": "a measured one from the Crystallography Open Database"}, "ground_state": {"method": "r²SCAN", "program": "our DFT code", "energy_above_hull_meV_per_atom": 0, "magnetic_order": "none"}, "notes_on_the_results": {"notes": ["As the Fermi level rises through the gap, the defect's charge seems to go from +2 to 0. (+2/0) lies 4.53 eV above the valence-band top and 3.79 eV below the conduction-band bottom. It takes more than one electron at once (negative U), and there the charge +1 lies 0.17 eV higher. No negative state was found to be stable in the gap.", "Counting from the valence-band top, the study from r²SCAN's energies, in HSE06's gap of 5.8 eV, has (+2/0) at 2.57 eV. That puts (+2/0) 3.23 eV below HSE06's conduction-band bottom.", "At a charge of +2, one Si atom nearby moves 1.0 Å away from the site, and then has 4 O at 1.59 to 1.74 Å. At a charge of 0, its 2 nearest Si (at first 1.64 Å away) move about 0.2 Å inwards.", "At a charge of 0, DD-RSH-CAM leaves a force of 1.0 eV/Å, net of any in the perfect cell, on an atom, so that state might gain up to some tenths of an eV by relaxing.", "No run was made at a negative charge, since the search stops where PBEsol shows no level of the defect's own for more electrons, so such a state isn't ruled out.", "The study in r²SCAN has these doubts, which the hybrid hasn't tested. A separate search, for the crystal's neutral vacancies, which our DFT code relaxed from a learned potential's guesses, found this defect lower, with a formation energy at the valence-band top of 2.35 eV at a charge of 0, though perhaps on another site. So a stable charge or a level may be missing or wrong here."]}, "run_times": {"this_property": ["Our DFT code, r²SCAN DFPT permittivity and Born charges with their ground state (28 atoms, 48 k-points, further k-points of its own for the field's response): 22 s on 16 vCPUs (Intel Xeon).", "Our DFT code, RPA@r²SCAN dielectric matrix at one q-point with its ground state (28 atoms, 4 k-points, 1,629 empty bands, 150 eV screening cutoff): 53 s on 16 vCPUs (AMD EPYC).", "Our DFT code, DD-RSH-CAM single point (28 atoms, 18 k-points): 62 s on 16 vCPUs (AMD EPYC).", "Our DFT code, DD-RSH-CAM's screened stand-in single point with band energies (28 atoms, 18 k-points, bands at 1 k-point): 2.2 min on 16 vCPUs (Intel Xeon).", "Our DFT code, r²SCAN single point (28 atoms, 48 k-points): 6 s on 16 vCPUs (AMD EPYC).", "Our DFT code, HSE06 single point with band energies (28 atoms, 18 k-points, bands at 1 k-point): 85 s on 16 vCPUs (AMD EPYC).", "Our DFT code, r²SCAN single point with band energies (28 atoms, 75 k-points, bands at 4 k-points): 21 s on 4 vCPUs (AMD EPYC).", "Our DFT code, r²SCAN DFPT Γ-point phonons, permittivity and Born charges with their ground state (28 atoms, 48 k-points, further k-points of its own for the field's response): 3.0 min on 4 vCPUs (AMD EPYC 9R45).", "pydefect, finite-size charge corrections, 9 runs: 2 to 4 s each on 4 vCPUs, summing to 22 s.", "Its runs, timed or not, include those on the perfect crystal, and the semilocal search for the defect's structures."]}}